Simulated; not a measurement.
{"step": "a step that breaks Hf67–H199 and forms Hf69–H200, which the search gave in place of the O vacancy + H₂ → 2 H on its cations", "site": "a vacancy of O", "place": "3.2 Å into the amorphous HfO₂ from interface 1, monolayer WS₂ under amorphous HfO₂", "stack": "amorphous HfO₂ on monolayer WS₂", "model": "The clean cell has 198 atoms and is 12.7 × 11.0 Å in the plane. It repeats 6 Å of monolayer WS₂ and 13 Å of amorphous HfO₂, with no vacuum. The periodic stack alternates unstrained monolayer WS₂ with amorphous HfO₂, whose outermost O atoms are 11 Å apart, across van der Waals gaps. One S atom has a weak bond of 2.9 Å to an exposed Hf. The oxide's faces have 2.9 hydroxyl groups per nm². The oxide was melted and quenched alone, between flat walls, on the learned potential NEP89, and then annealed on the learned potential PET-MAD, while a restraint kept the film from polarising along the normal. This one was chosen from 8 that r²SCAN+rVV10 relaxed, by their energies, gaps, built-in fields and odd coordinations. It was made with Mo, of which W then replaced all. r²SCAN+rVV10 aged it by keeping whichever of 294 local disturbances lowered it without ordering the glass further, and relaxed its atoms and its period. It is one model of many possible local structures.", "method": "Plane-wave PAW DFT in our DFT code, with waves that fade out about a cutoff of 510 eV and end at 561, the one k-point (¼, ¼, ¼) and 0.01 eV of Gaussian smearing. A model of springs sketched routes for this step, with its possible partners and the sides from which they meet. PET-MAD and another learned potential followed those, and proposed 4 routes. The meta-GGA r²SCAN took a single point at each one's top, and relaxed the ends of each, with all atoms free in a fixed lattice. It ran a climbing-image nudged elastic band of five inner images on 2 of them, and the one with about the lowest top is given, with a preference for the named bonds and for low ends. The screened hybrid HSE06 then relaxed that route's ends and band again. The values in the double range-separated hybrid HISS are single points on HSE06's structures. The values in the GGA RPBE are single points on r²SCAN's structures. In this stack r²SCAN has rVV10 and HSE06 has D3(BJ), and the others have no dispersion. The periodic images of each stage's fitted dipole are removed by this study's own model of layered dielectrics. In the model that corrects for periodic images, the sheet has its bulk crystal's permittivities over one layer's spacing, and a further 0.6 Å of vacuum, with smoothed edges, parts it from the insulator on each side. That width was fitted to the far atoms' potentials in 58 charged states of such stacks with glasses, and in five with h-BN. Every functional's start, top and end were solved with a search for lower electronic states. This is one step at one site of one model, and another mechanism can be lower. The energies have no vibrations, tunnelling or temperature.", "known_errors": "Against 10 measured activation energies of H₂'s reaction with dangling bonds and of the H's loss, with zero-point terms, HSE06 was 0.35 eV off on average (16% of their size). That missed our marks, but beat predicting no change between like cases. The others' mean misses were: HISS 0.36 eV (17%), r²SCAN 0.39 eV (18%). At the Si and Ge of a channel, its barriers counted from H₂ in the gas were on average 0.33 eV too low (21%), and its energies to free an H atom 0.48 eV too high (18%). Some of the measured barriers count from H₂ dissolved in the oxide, which could move that first error by 0.1 eV (6%) either way. Those are all in Si, SiGe, SiC or SiO₂, and no other material's, passivant's or step's energy was checked. In 162 cases drawn at random, a wider search from another seed found a top over 0.1 eV lower in r²SCAN for 11, by up to 1.05 eV (65% of its barrier). In 124 cases, VASP's r²SCAN barrier on the same structures differed by 0.01 eV on average (0.9%). A site alone was relaxed once from the clean stack's structure, with no search for lower forms. ", "notes": ["The path was begun for the named step, so a more direct one between these ends can be much lower.", "In HSE06 and r²SCAN the step between the relaxed ends differs from its name, as H199–H200 is parted at both ends.", "In HSE06 and r²SCAN the start reacted as it relaxed, so it was relaxed again with Hf75–H199, Hf83–H199 and Hf69–H200 held apart, at about a learned potential's distance. It is no minimum, and energies that count from it depend on that distance.", "In HSE06 and r²SCAN the program warned that the band's barrier is doubtful.", "In HSE06 and r²SCAN no point of the path is higher than its start, which stands for the top."], "conventions": "The reaction energy is the end's less the start's. Each is this route's own local minimum, with the reactants or the products side by side, and their lowest form can lie well under it. Atoms keep their numbers in the clean stack, but for added ones and the site's own H, which follow those, and z runs across the layers. Each near atom is given in one periodic image, so a bond may cross the cell's edge. An IAO charge is an atom's charge in our DFT code's intrinsic atomic orbitals.", "bonds_in_HSE06": {"broken": ["Hf67–H199"], "formed": ["Hf69–H200"]}, "barrier_eV": {"HSE06": 0.0, "HISS": 0.0, "r²SCAN": 0.0, "RPBE": 0.0}, "reverse_barrier_eV": {"HSE06": 1.39, "HISS": 1.47, "r²SCAN": 1.38, "RPBE": 1.23}, "reaction_energy_eV": {"HSE06": -1.39, "HISS": -1.47, "r²SCAN": -1.38, "RPBE": -1.23}, "eV over the neutral site alone and H₂ in the gas": {"start": {"HSE06": -0.45, "HISS": -0.26, "r²SCAN": -0.42, "RPBE": 0.07}, "top": {"HSE06": -0.45, "HISS": -0.26, "r²SCAN": -0.42, "RPBE": 0.07}, "end": {"HSE06": -1.84, "HISS": -1.73, "r²SCAN": -1.8, "RPBE": -1.17}}, "agreement_of_the_functionals": {"spread_of_the_barrier": "0.00 eV, where HSE06's barrier is 0.00 eV", "all_give_the_reaction_energy_one_sign": true}, "paths": {"HSE06": {"distance_along_it_angstrom": [0.0, 0.39, 0.89, 1.44, 1.74, 2.44, 2.56], "uncorrected_energy_eV": [0.0, -0.41, -0.77, -1.1, -1.24, -1.39, -1.39], "lengths_angstrom": {"Hf67–H199": [2.08, 2.37, 2.67, 2.86, 2.97, 3.29, 3.29], "Hf69–H200": [3.44, 3.14, 2.8, 2.37, 2.19, 2.03, 2.03], "Hf75–H199": [2.35, 2.19, 2.01, 1.96, 1.95, 2.0, 2.0], "Hf83–H199": [2.26, 2.0, 1.92, 1.9, 1.9, 1.94, 1.94], "H199–H200": [2.21, 2.1, 2.04, 2.03, 2.02, 1.93, 1.93]}}, "r²SCAN": {"distance_along_it_angstrom": [0.0, 0.45, 0.89, 1.45, 1.74, 2.44, 2.54], "uncorrected_energy_eV": [0.0, -0.46, -0.77, -1.09, -1.23, -1.39, -1.39], "lengths_angstrom": {"Hf67–H199": [2.09, 2.43, 2.68, 2.87, 2.97, 3.29, 3.3], "Hf69–H200": [3.44, 3.11, 2.81, 2.38, 2.2, 2.03, 2.03], "Hf75–H199": [2.35, 2.15, 2.0, 1.95, 1.95, 1.99, 1.99], "Hf83–H199": [2.26, 1.98, 1.92, 1.9, 1.9, 1.94, 1.94], "H199–H200": [2.22, 2.09, 2.04, 2.03, 2.02, 1.93, 1.93]}}}, "hydrogen's_vibrations_in_r²SCAN": {"moving_atoms_with_all_others_held": ["H199", "H200"], "harmonic_modes_per_cm": {"start": [540, 780, 966, 1190, 1291, 1587], "top": [540, 780, 966, 1190, 1291, 1587], "end": [657, 946, 1211, 1433, 1535, 1591], "H₂ in the gas": [4437]}, "zero_point_energy_to_add_eV": {"barrier": {"H": 0.0, "D": 0.0}, "top_over_H₂_in_the_gas": {"H": 0.12, "D": 0.08}, "reverse_barrier": {"H": -0.063, "D": -0.045}, "reaction_energy": {"H": 0.063, "D": 0.045}}}, "electrons_in_HSE06": {"gap of monolayer WS₂, eV": 2.07, "start": {"iao_charges": {"H199": -0.28, "H200": -0.3, "Hf75": 1.4, "Hf83": 1.43, "Hf69": 1.52}, "localised orbitals over the valence edge of monolayer WS₂": [{"eV": -0.15, "spin": "both", "filling": 1.0, "largest_shares": {"H199": 0.37, "O108": 0.12, "H200": 0.09, "O143": 0.07}}]}, "top": {"iao_charges": {"H199": -0.28, "H200": -0.3, "Hf75": 1.4, "Hf83": 1.43, "Hf69": 1.52}, "localised orbitals over the valence edge of monolayer WS₂": [{"eV": -0.15, "spin": "both", "filling": 1.0, "largest_shares": {"H199": 0.37, "O108": 0.12, "H200": 0.09, "O143": 0.07}}]}, "end": {"iao_charges": {"H199": -0.29, "H200": -0.24, "Hf75": 1.34, "Hf83": 1.43, "Hf69": 1.48}, "localised orbitals over the valence edge of monolayer WS₂": [{"eV": -0.78, "spin": "both", "filling": 1.0, "largest_shares": {"H199": 0.25, "H200": 0.13, "O160": 0.09, "O132": 0.06}}]}}, "ends_in_HSE06": {"start": [{"atom": "H199", "bonds_angstrom": {"Hf67": 2.084, "Hf83": 2.262, "Hf75": 2.35}, "bond_angles_degrees": [94.6, 109.9, 153.8]}, {"atom": "H200", "bonds_angstrom": {"Hf83": 1.97, "Hf75": 2.012}, "bond_angles_degrees": [116.6]}, {"atom": "Hf75", "bonds_angstrom": {"O128": 1.972, "H200": 2.012, "O160": 2.032, "O143": 2.039, "O139": 2.181, "O95": 2.193, "H199": 2.35}}, {"atom": "Hf83", "bonds_angstrom": {"H200": 1.97, "O153": 2.023, "O145": 2.055, "O108": 2.103, "O148": 2.133, "O129": 2.206, "H199": 2.262}}, {"atom": "Hf69", "bonds_angstrom": {"O160": 1.914, "O129": 2.012, "O124": 2.068, "O190": 2.108, "O178": 2.134}}], "end": [{"atom": "H199", "bonds_angstrom": {"Hf83": 1.944, "Hf75": 1.999}, "bond_angles_degrees": [115.1]}, {"atom": "H200", "bonds_angstrom": {"Hf75": 1.995, "Hf69": 2.028, "Hf83": 2.034}, "bond_angles_degrees": [104.3, 111.3, 116.6]}, {"atom": "Hf75", "bonds_angstrom": {"O128": 1.96, "H200": 1.995, "H199": 1.999, "O160": 2.057, "O139": 2.121, "O143": 2.127, "O95": 2.215}}, {"atom": "Hf83", "bonds_angstrom": {"H199": 1.944, "H200": 2.034, "O108": 2.078, "O148": 2.081, "O145": 2.09, "O153": 2.15, "O129": 2.151}}, {"atom": "Hf69", "bonds_angstrom": {"O160": 1.948, "H200": 2.028, "O129": 2.052, "O124": 2.121, "O178": 2.149, "O190": 2.15}}]}, "near_atoms_in_HSE06_angstrom": {"start": {"H200": [0.0, 0.0, 0.0], "Hf83": [0.88, -0.53, 1.68], "Hf75": [0.66, 1.69, -0.88], "H199": [0.3, 1.64, 1.44], "O148": [0.24, -2.32, 0.72], "O126": [-2.51, -0.48, -0.13], "O128": [-0.93, 1.45, -2.01], "O153": [-0.89, -0.44, 2.65], "O127": [-0.98, -1.41, -2.33], "O132": [-1.91, 2.02, 0.9], "O160": [1.99, 0.71, -2.07], "O129": [2.77, -0.91, 0.59], "Hf70": [-2.23, 0.04, -2.0], "Hf89": [-0.23, -2.8, -1.21], "Hf56": [-2.64, 0.4, 1.74], "O95": [2.57, 1.99, 0.16], "O190": [1.74, -2.34, -1.67], "O143": [0.21, 3.35, 0.2], "Hf69": [3.06, -0.72, -1.39], "O108": [1.95, 0.88, 2.82], "O145": [1.78, -1.96, 2.86], "Hf67": [-0.65, 3.4, 2.05], "O139": [1.32, 3.48, -1.93], "Hf52": [2.82, 2.68, 2.06], "O175": [-0.53, 2.33, 3.84], "Hf86": [3.74, -1.94, 2.19], "Hf74": [-0.16, 4.75, -1.14], "O174": [1.33, 4.03, 2.44], "Hf77": [3.28, 3.49, -1.18], "O178": [4.18, -2.48, -1.86], "O124": [5.05, -0.15, -1.46], "Hf73": [5.83, -2.04, -0.8]}, "top, those over 0.1 Å from the start": {}, "end, those over 0.1 Å from the start": {"H200": [1.14, -0.28, -0.52], "Hf83": [0.97, -0.56, 1.49], "Hf75": [0.78, 1.62, -1.02], "H199": [-0.11, 0.74, 0.54], "O128": [-0.83, 1.34, -2.09], "O132": [-1.88, 2.1, 1.13], "O160": [2.26, 0.89, -2.25], "O129": [2.92, -0.99, 0.69], "Hf89": [-0.26, -2.89, -1.27], "Hf56": [-2.52, 0.38, 1.76], "O143": [0.28, 3.14, 0.38], "Hf69": [2.95, -0.68, -1.34], "O108": [1.66, 1.05, 2.6], "Hf67": [-0.71, 3.55, 2.15], "Hf74": [-0.13, 4.64, -0.95], "O178": [4.12, -2.43, -1.79], "O124": [5.0, -0.13, -1.36], "Hf73": [5.77, -2.0, -0.72]}}, "other_routes_in_r²SCAN": ["Its top lies 1.02 eV over the given one's, and in it O132–H200 also breaks and H199–H200 doesn't change as named."], "run_times": ["r²SCAN relaxation in our DFT code (198 atoms): 143 s on 16 vCPUs (AMD EPYC).", "r²SCAN single point with a search for lower states in our DFT code, 4 runs (197 to 199 atoms): 217 to 1,789 s each on 16 vCPUs (AMD EPYC, Intel Xeon, Intel Xeon 6975P-C).", "sketches of the reaction's routes from a model of springs, 2 runs: 5 to 7 s each on 2 vCPUs (AMD EPYC).", "searches for saddles and their ends with a learned potential, and not DFT, 2 runs (199 atoms): 5 to 10 s each on one shared H100.", "r²SCAN single point in our DFT code, 8 runs (199 atoms): 75 to 286 s each on 16 vCPUs (AMD EPYC, AMD EPYC 9755, Intel Xeon).", "r²SCAN relaxation of a reaction's end in our DFT code, 19 runs (197 to 199 atoms): 195 to 2,603 s each on 16 vCPUs (AMD EPYC, Intel Xeon, Intel Xeon 6975P-C, Intel Xeon Platinum 8488C).", "search of the reaction's routes with the learned potential PET-MAD, 2 runs (199 atoms): 730 to 821 s each on 16 vCPUs (AMD EPYC, Intel Xeon).", "r²SCAN elastic band in our DFT code, 4 runs (199 atoms): 912 to 3,365 s each on 16 vCPUs (AMD EPYC, Intel Xeon, Intel Xeon 6975P-C).", "HSE06 relaxation in our DFT code (198 atoms): 1,190 s on 16 vCPUs (AMD EPYC).", "HSE06 single point with a search for lower states in our DFT code (198 atoms): 57 s on one H200.", "HSE06 relaxation of a reaction's end in our DFT code (199 atoms): 1,432 s on 16 vCPUs (Intel Xeon 6975P-C).", "HSE06 relaxation of a reaction's end in our DFT code, 3 runs (197 to 199 atoms): 23 to 27 s each on one H100.", "HSE06 elastic band in our DFT code (199 atoms): 44 s on one H100.", "HSE06 single point with a search for lower states in our DFT code, 3 runs (197 to 199 atoms): 54 to 63 s each on one H100.", "HISS single point with a search for lower states in our DFT code, 4 runs (197 to 199 atoms): 75 to 91 s each on one H100.", "RPBE single point with a search for lower states in our DFT code, 4 runs (197 to 199 atoms): 127 to 1,381 s each on 16 vCPUs (AMD EPYC, Intel Xeon).", "r²SCAN displacements of hydrogen in our DFT code, 2 runs (199 atoms): 752 to 761 s each on 16 vCPUs (Intel Xeon)."]}